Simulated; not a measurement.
{"formula": "MgGa5Al", "space_group": "P4/mmm", "property": "optical response and colour of a metal", "method": {"name": "r²SCAN", "program": "dft", "known_error": "In our tests on 21 metals, its reflectance near 633 nm missed the measured one by 4 percentage points in the median, but by 19 to 28 in copper, TiN and AuAl₂, and in an earlier test by 38 in VN."}, "notes": ["The spectrum is that of independent particles, without local fields or spin–orbit coupling. The free electrons' damping isn't calculated, but taken as 0.1 eV. The transitions between bands are smeared by 0.1 eV, and their lifetimes, which would smooth peaks and dips, are left out.", "A reflectance is a flat surface's at normal incidence, and the colour is that of its mirror reflection in daylight. They and ε are means over polarisations. The film is free-standing and has that mean ε, and the sunlight is AM1.5G. The sphere is far smaller than the wavelength, and a value for a range is a mean over photon energy.", "The lowest plasmon is taken as the first energy at which ε₁ rises through zero with an ε₂ under 2, or under 5 if that zero is sharp. The strongest peak of energy loss can lie far higher. Over 8 eV ε₁ often grazes zero, so the plasmon can be many eV wide, and another zero could have counted. Its energy hasn't been tested against measurement."], "structure": {"cell": {"a": 4.038, "c": 7.875}, "sites": [["Mg", "1a", 0, 0, 0], ["Ga", "1c", 0.5, 0.5, 0], ["Ga", "4i", 0, 0.5, 0.2726], ["Al", "1b", 0, 0, 0.5]], "relaxed_in": "r²SCAN", "starting_structure": "a calculated one from the Alexandria database"}, "values": {"unscreened_plasma_energy_of_free_electrons_eV": 8.64, "least_unscreened_plasma_energy_over_polarisations_eV": 8.46, "polarisation_of_plasmon_and_onset": "none, as they are those of the mean ε", "lowest_plasmon_eV": 13.87, "interband_onset_eV": null, "reflectance_percent": {"450 nm": 85, "550 nm": 83, "633 nm": 82, "650 nm": 82}, "permittivity_at_633_nm": {"ε1": -41, "ε2": 37}, "interband_ε2": {"0.5 eV": 128, "0.75 eV": 96, "1 eV": 55, "1.25 eV": 38, "1.5 eV": 48, "2 eV": 34, "3 eV": 10, "5 eV": 2.2}, "plasmonic_quality_−ε1/ε2_at_633_nm": 1.1, "colour_CIELAB": {"L*": 93, "a*": 0, "b*": -1, "C*": 1}, "sunlight_absorbed_by_an_opaque_piece_percent": 17, "daylight_through_a_10_nm_film_percent": 8, "width_of_hyperbolic_range_eV": 0.0, "absorption_of_a_small_sphere_in_water_um2_per_um3": {"400 to 700 nm": 4.6, "700 to 1350 nm": 1.8}, "mean_interband_ε2_from_800_to_2500_nm": 67}, "ground_state": {"method": "r²SCAN", "program": "dft", "energy_above_hull_meV_per_atom": 100, "magnetic_order": "none"}, "notes_on_the_results": {"notes": ["The free electrons' plasma energy is 8.64 eV (8.7 across c and 8.5 along c). With the transitions between bands, the lowest plasmon lies at 13.87 eV, where the mean ε₁ rises through zero and ε₂, with the free electrons' part, is 0.08.", "Up to 8 eV, the mean ε₂ of the transitions between bands has a local peak of 58 at 1.6 eV. It is already over 1 at 0.3 eV, the lowest energy that is looked at, so no onset is given. A clear window, in which it stays under 1 just above the plasmon, is looked for only where the plasmon lies under 5 eV.", "The absorption of a small sphere of it in water has no strong, clear peak between 0.5 and 5 eV, but rises to 46 μm² per μm³ by 5 eV. The sphere's plasmon needs ε₁ near −3.5 and a small ε₂."]}, "run_times": {"this_property": ["r²SCAN single point with independent-particle optics (7 atoms, 486 k-points, 80 bands, k·p interpolation between the k-points): 75 s on 4 vCPUs (Intel Xeon)."]}}